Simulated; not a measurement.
{"formula": "V4WRu3", "space_group": "Pmmm", "property": "optical response and colour of a metal", "method": {"name": "r²SCAN", "program": "dft", "known_error": "In our tests on 21 metals, its reflectance near 633 nm missed the measured one by 4 percentage points in the median, but by 19 to 28 in copper, TiN and AuAl₂, and in an earlier test by 38 in VN."}, "notes": ["The spectrum is that of independent particles, without local fields or spin–orbit coupling. The free electrons' damping isn't calculated, but taken as 0.1 eV. The transitions between bands are smeared by 0.1 eV, and their lifetimes, which would smooth peaks and dips, are left out.", "A reflectance is a flat surface's at normal incidence, and the colour is that of its mirror reflection in daylight. They and ε are means over polarisations. The film is free-standing and has that mean ε, and the sunlight is AM1.5G. The sphere is far smaller than the wavelength, and a value for a range is a mean over photon energy. The dip is the lowest clear local minimum from 390 to 750 nm, and its place is only rough.", "These are the figures of the magnetic order that is given, and can change much with that order. The plasma energy and colour can be far off if the moments are false.", "The lowest plasmon is taken as the first energy at which ε₁ rises through zero with an ε₂ under 2, or under 5 if that zero is sharp. The strongest peak of energy loss can lie far higher. Over 8 eV ε₁ often grazes zero, so the plasmon can be many eV wide, and another zero could have counted. Its energy hasn't been tested against measurement.", "The remaining notes are on the crystal's structure and ground state.", "r²SCAN can give a metal moments that are too large, or that the real one lacks, and can choose the wrong order."], "values": {"unscreened_plasma_energy_of_free_electrons_eV": 4.69, "least_unscreened_plasma_energy_over_polarisations_eV": 4.07, "polarisation_of_plasmon_and_onset": "along a", "lowest_plasmon_eV": 11.46, "interband_onset_eV": null, "reflectance_percent": {"450 nm": 63, "550 nm": 61, "633 nm": 61, "650 nm": 62}, "permittivity_at_633_nm": {"ε1": 3.9, "ε2": 36}, "dip_in_reflectance": {"wavelength_nm": 550, "reflectance_percent": 61}, "interband_ε2": {"0.5 eV": 69, "0.75 eV": 56, "1 eV": 48, "1.25 eV": 43, "1.5 eV": 43, "2 eV": 36, "3 eV": 30, "5 eV": 13}, "colour_CIELAB": {"L*": 82, "a*": 1, "b*": -2, "C*": 2}, "sunlight_absorbed_by_an_opaque_piece_percent": 36, "daylight_through_a_10_nm_film_percent": 11, "width_of_hyperbolic_range_eV": 0.0, "absorption_of_a_small_sphere_in_water_um2_per_um3": {"400 to 700 nm": 7.5, "700 to 1350 nm": 3.1}, "mean_interband_ε2_from_800_to_2500_nm": 50}, "structure": {"cell": {"a": 3.01, "b": 4.256, "c": 8.512}, "sites": [["V", "1a", 0, 0, 0], ["V", "1c", 0, 0, 0.5], ["V", "2r", 0, 0.5, 0.2486], ["W", "1f", 0.5, 0.5, 0], ["Ru", "1h", 0.5, 0.5, 0.5], ["Ru", "2s", 0.5, 0, 0.2549]], "relaxed_in": "r²SCAN", "starting_structure": "a calculated one from the Alexandria database"}, "ground_state": {"method": "r²SCAN", "program": "dft", "energy_above_hull_meV_per_atom": 20, "magnetic_order": "ferromagnetic"}, "notes_on_the_results": {"notes": ["The free electrons' plasma energy is 4.69 eV (5.0 along a, 4.9 along b and 4.1 along c). The plasmon is given for light polarised along a, where the crystal conducts best. That polarisation's ε₁ first rises through zero at 1.06 eV, but with an ε₂ of 48 that is too damped to count as a plasmon. The lowest zero that is sharp, or has little loss, is the plasmon at 11.46 eV.", "For light polarised along a, the ε₂ of the transitions between bands is already over 1 at 0.3 eV, the lowest energy that is looked at, so no onset is given. A clear window, in which it stays under 1 just above the plasmon, is looked for only where the plasmon lies under 5 eV.", "The absorption of a small sphere of it in water has no strong, clear peak between 0.5 and 5 eV, but rises to 33 μm² per μm³ by 5 eV. The sphere's plasmon needs ε₁ near −3.5 and a small ε₂.", "From 0.92 eV to 1.08 eV, ε₁ is negative for one polarisation and positive for another, and that is the widest of several such stretches. But to count as hyperbolic it has to be larger in size than ε₂ in both, and no such range is 0.05 eV wide. Within that stretch it comes nearest at 1.00 eV, where ε is −2.4 + 50i along a, 3.8 + 48i along b and −3.9 + 54i along c."]}, "run_times": {"this_property": ["r²SCAN single point with independent-particle optics (8 atoms, 768 k-points, 384-point k-mesh for the optics, 137 bands, k·p interpolation between the k-points, spin-polarised): 77 s on 16 vCPUs (AMD EPYC)."]}}